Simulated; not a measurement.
{"formula": "LiSrTeI", "space_group": "R-3m", "property": "effective masses", "method": {"name": "r²SCAN+rVV10 without spin–orbit coupling or phonons, as the bare bands' conductivity masses, averaged over each edge's carriers at 300 K", "program": "The DFT code and BoltzTraP2 26.3.1", "known_error": "In our tests against HSE06 with spin–orbit coupling, r²SCAN's mean masses were 8% off for the electrons of 12 semiconductors and 13% off for the holes of nine, which were mostly too light."}, "notes": ["A carrier's mass is the harmonic mean over directions.", "The distance to the next band is the least at one k-point, among the states within 0.1 eV of the edge.", "Spin–orbit coupling on its heavy atoms can change the masses markedly.", "Spin–orbit coupling splits a degenerate valence top, and can make the holes' density-of-states mass lighter.", "Coordinates of k are in the reciprocal axes of the conventional cell.", "The remaining notes are on the crystal's structure and ground state.", "The gap in r²SCAN+rVV10 is typically 20 to 30% too narrow, by our tests.", "With spin–orbit coupling a gap in r²SCAN+rVV10 is usually too narrow, so it needn't be nearer the real one than the gap without."], "values": {"electron_mass_mₑ": 0.54, "electron_masses_by_direction_mₑ": {"in the ab plane": 0.42, "along c": 1.3}, "electron_density_of_states_mass_mₑ": 1.5, "effective_density_of_conduction_states_at_300_K_per_cm3": 4.7e+19, "conduction_bottom_at": "zone-boundary point k = (0, 0.5, 1)", "distance_to_the_next_conduction_band_eV": 0.12, "hole_mass_mₑ": 1.5, "hole_masses_by_direction_mₑ": {"in the ab plane": 1.0, "along c": 22}, "hole_density_of_states_mass_mₑ": 2.6, "effective_density_of_valence_states_at_300_K_per_cm3": 1.1e+20, "valence_top_at": "Γ", "distance_to_the_next_valence_band_eV": 0.0}, "structure": {"cell": {"a": 4.671, "c": 44.066}, "sites": [["Li", "6c", 0, 0, 0.1881], ["Sr", "6c", 0, 0, 0.4134], ["Te", "6c", 0, 0, 0.1246], ["I", "6c", 0, 0, 0.295]], "relaxed_in": "r²SCAN+rVV10", "starting_structure": "a calculated one from the Alexandria database"}, "ground_state": {"method": "r²SCAN+rVV10", "program": "dft", "energy_above_hull_meV_per_atom": 31, "magnetic_order": "none"}, "notes_on_the_results": {"notes": ["Two bands meet at the valence top, to within 5 meV."]}, "run_times": {"this_property": ["r²SCAN+rVV10 single point with band energies (8 atoms, 49 k-points, bands at 24 k-points): 11 s on 4 vCPUs (AMD EPYC).", "r²SCAN+rVV10 single point with band energies, 5 runs (8 atoms, 49 k-points): from 8 s (bands at 257 k-points) to 13 s (bands at 320 k-points) on 16 vCPUs (AMD EPYC), summing to 50 s.", "BoltzTraP2, band interpolation and Boltzmann transport (8 atoms, 7 bands, 624 irreducible k-points): 13 s on 4 vCPUs (AMD EPYC).", "Together these used 15 vCPU-minutes."]}}